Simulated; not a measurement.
{"title": "Zn in place of Ga, by its depth in GaAs(111)B-2×2", "sort": "surface segregation", "process": "epitaxy on GaAs from the vapour, or its doping, pretreatment or contamination", "equation": "Zn (deep) + Ga (shallow) → Zn (shallow) + Ga (deep)", "surface": "GaAs(111)B-2×2: one As trimer and one rest atom in each 2×2 unit. It is clean.", "series": [{"series": "surface segregation, as the face changes (dopant: Zn; its sublattice: cation sites; crystal: GaAs; cover: none)", "what_changes": "the face", "here": "(111)B-2×2"}, {"series": "surface segregation, as the dopant changes (its sublattice: cation sites; crystal: GaAs; face: (111)B-2×2; cover: none)", "what_changes": "the dopant", "here": "Zn"}, {"series": "surface segregation, as the crystal changes (dopant: Zn; its sublattice: cation sites; face: (111)B-2×2; cover: none)", "what_changes": "the crystal", "here": "GaAs"}], "method": {"slab": "The slab has 10 atomic layers, and was built at the bulk's r²SCAN+rVV10 lattice constants. Its lowest two layers are held, as is the underside's ending of H on three dangling bonds in four and AsH₃ on the fourth. The top's reconstruction and cover were chosen, and weren't tested against others. The dopant was relaxed from the lattice's sites. No other form, such as an interstitial, was searched for. For this record DFT relaxed all but the 45 held atoms of the slab's 150 (Ga₅₉ZnAs₇₂H₁₈), in a periodic cell of 13.83 by 13.83 Å at 60° (1.66 nm²) that is 32.5 Å high.", "dft": "Plane-wave PAW DFT in our DFT code, with a cutoff of 510 eV (around which the plane waves fade out), a 2×2 mesh of k-points shifted from Γ by 0.5 and 0.5 of a step, Gaussian smearing of 0.02 eV and a dipole correction. Structures were converged on r²SCAN+rVV10's own forces, to 0.03 eV/Å unless a doubt says otherwise, by our optimiser, in which a learned potential only chooses the next point. Each energy is then a single point with a search for lower electronic states, magnetic ones included. The values in HSE06-D3(BJ), rev-vdW-DF2 and RPBE are such single points on r²SCAN+rVV10's structures, and not those methods' own minima or saddles. RPBE has no dispersion term, so can put a state that dispersion binds, as it does a large adsorbed molecule, far too high.", "search": "Each slab was relaxed by DFT from the built lattice, with no search for rebuilt forms, so a lower form may exist."}, "known_errors": ["This sort of step missed our check against measurements. Against 6 measured segregation enthalpies on Si(001) and Ge(001), r²SCAN+rVV10 was off by 0.29 eV on average (53% of their mean size), and too low in 4. On the same structures the error was 0.30 eV (53%) in HSE06-D3(BJ), 0.26 eV (47%) in rev-vdW-DF2, 0.28 eV (51%) in RPBE. Of 9 differences over 0.3 eV between those cases, r²SCAN+rVV10 had the right sign in 8, and was off by 0.39 eV (72%) on average. The references are all one laboratory's, from growth that may not have reached equilibrium, and no compound was checked.", "On our structures, mostly of non-metals, VASP's single points repeated 133 of r²SCAN+rVV10's barriers to 0.008 eV on average (1% of their mean size), and 159 reaction energies to 0.012 eV (1%). A finer k-mesh moved such values by under 0.01 eV on average (under 1%), and by 0.17 eV at most.", "Segregation energies can depend more on the k-mesh than that average, where the dopant gives a carrier. A dopant can also give its carrier to the surface's own states, and its energy then needn't have levelled off by the deep reference's layer.", "Energies are electronic ones, extrapolated to no smearing, with no zero-point, thermal or entropy terms and no spin–orbit coupling. They hold for this slab and coverage, and the slab's size wasn't varied for this case."], "doubts": ["Some of these results are doubtful; see the notes after them."], "values": [{"quantity": "segregation energy to the second atomic layer", "definition": "The neutral slab's energy with the Zn atom there, less that with it in the sixth atomic layer, so it's negative where the shallower site is favoured. There is one Zn atom to 166 Å² of the face, so neither state is the dilute bulk's. Where a layer has several such sites, the lowest counts. A state whose carrier was spread out was also relaxed from the structure and moments of one in which it's trapped.", "eV": {"r²SCAN+rVV10": 0.12, "HSE06-D3(BJ)": -0.09, "rev-vdW-DF2": 0.37, "RPBE": 0.37}, "agreement": "The slab's 3 methods with dispersion disagree on the sign, and span 0.46 eV, or 383% of r²SCAN+rVV10's value. RPBE, without dispersion, has the same sign as r²SCAN+rVV10."}, {"quantity": "segregation energy to the fourth atomic layer", "definition": "As for the value before, at this site.", "eV": {"r²SCAN+rVV10": -0.01, "HSE06-D3(BJ)": -0.02, "rev-vdW-DF2": -0.02, "RPBE": -0.02}, "agreement": "The slab's 3 methods with dispersion agree on the sign, and span 0.01 eV."}], "notes": ["In HSE06-D3(BJ) the total moment of the state “Zn in the fourth atomic layer” and the state “Zn in the sixth atomic layer” doesn't fit the number of electrons, since levels are partly filled over the k-points. A state with a gap may lie lower in that method."], "states": {"about": "All of these are r²SCAN+rVV10's, unless a key names another method. An atom's number is its place in the cell, and a bonded neighbour is any atom within about 1.3 times the sum of the covalent radii, which at a saddle can be a mere contact. Bader's charges are left out where their basins were doubtful, and on a slab with covalent bonds between like atoms, where their signs can mislead. Löwdin's are on another scale, and are too positive by the electrons that their orbitals miss, as their mean shows. Atoms' moments are Hirshfeld's. A slab's gap and edges are those of the whole thin slab at its k-points, surface states and underside included, so they aren't the material's own. Those points omit Γ, so they can overstate even the slab's gap, and serve only to compare states. The dipole is the whole cell's, and is positive where its positive end is on top.", "each": [{"state": "Zn in the second atomic layer", "formula": "Ga₅₉ZnAs₇₂H₁₈", "forms_relaxed_by_dft": 2, "bonded_neighbours_Å": {"Zn19": "As5 2.42, As9 2.44, As7 2.44, As31 2.49"}, "loewdin_charges_e": {"Zn19": 1.24, "mean of all atoms": 0.03}, "moments_muB": {"cell": 1.0, "As5": 0.59}, "gap_eV": {"r²SCAN+rVV10": 0.37, "HSE06-D3(BJ)": 0.75}, "band_edges_from_the_vacuum_eV": {"r²SCAN+rVV10": {"highest_filled": -5.21, "lowest_empty": -4.83}, "HSE06-D3(BJ)": {"highest_filled": -5.36, "lowest_empty": -4.61}}, "dipole_e_Å": -1.54, "positions_Å": "As5 4.63 4.03 22.89; As7 8.16 5.93 22.74; As9 4.52 8.04 22.74; Zn19 5.79 6.04 22.18; As31 5.76 5.98 19.69"}, {"state": "Zn in the fourth atomic layer", "formula": "Ga₅₉ZnAs₇₂H₁₈", "forms_relaxed_by_dft": 3, "bonded_neighbours_Å": {"Zn45": "As31 2.43, As33 2.44, As57 2.44, As35 2.46"}, "loewdin_charges_e": {"Zn45": 1.25, "mean of all atoms": 0.03}, "gap_eV": {"r²SCAN+rVV10": 0.0, "HSE06-D3(BJ)": 0.0}, "dipole_e_Å": -1.63, "positions_Å": "As31 5.76 6.00 19.66; As33 9.22 7.99 19.65; As35 5.77 9.98 19.66; Zn45 6.92 7.98 18.84; As57 6.91 7.99 16.39"}, {"state": "Zn in the sixth atomic layer", "formula": "Ga₅₉ZnAs₇₂H₁₈", "forms_relaxed_by_dft": 3, "bonded_neighbours_Å": {"Zn67": "As79 2.42, As56 2.43, As53 2.43, As57 2.45"}, "loewdin_charges_e": {"Zn67": 1.26, "mean of all atoms": 0.03}, "gap_eV": {"r²SCAN+rVV10": 0.0, "HSE06-D3(BJ)": 0.0}, "dipole_e_Å": -1.53, "positions_Å": "As53 6.90 4.01 16.29; As56 10.37 6.01 16.28; As57 6.92 7.97 16.37; Zn67 8.07 5.99 15.52; As79 8.07 6.00 13.10"}]}, "notes_on_the_results": {"doubts": ["In the deep reference the dopant's carrier is spread out, while with the dopant in some shallower sites it's trapped on one other atom. Those values include that trapping, which a hybrid tends to favour."]}, "run_times": ["r²SCAN+rVV10 relaxation in our DFT code, with the learned potential PET-MAD choosing the steps, 8 runs (150 atoms): 862 to 7,697 s each on 32 vCPUs (AMD EPYC, Intel Xeon).", "r²SCAN+rVV10 single point in our DFT code, with a search for lower electronic states, 8 runs (150 atoms): 310 to 1,029 s each on 32 vCPUs (AMD EPYC, AMD EPYC 9755, Intel Xeon).", "rev-vdW-DF2 single point in our DFT code, with a search for lower electronic states, 3 runs (150 atoms): 252 to 546 s each on 32 vCPUs (AMD EPYC, Intel Xeon).", "RPBE single point in our DFT code, with a search for lower electronic states, 3 runs (150 atoms): 200 to 589 s each on 32 vCPUs (AMD EPYC, Intel Xeon).", "HSE06-D3(BJ) single point in our DFT code, with a search for lower electronic states, 3 runs (150 atoms): 62 to 78 s each on one H100."]}